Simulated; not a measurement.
{"material": "amorphous Zr₅₁P₂₀Ta₁₉Cu₁₀", "nominal_atomic_percent": {"Cu": 10.0, "P": 20.0, "Ta": 19.0, "Zr": 51.0}, "how_its_cells_were_made": "The learned potential PET-MAD-S 1.6 cooled 6 melts of about 100 atoms (starting temperature 2600 to 2900 K) at 29 to 32 K/ps, with its pressure corrected to DFT's, to 45% of their starting temperature, and then to 300 K in a few ps. VASP, in r²SCAN at one k-point, without spin, then relaxed each glass's atoms and volume at 0 K. So fast a quench leaves more disorder than a real glass has, and the composition may really crystallise or unmix.", "cell": "Number 5 of 6. One cell's values scatter about the glass's.", "atoms_in_the_cell": {"Cu": 10, "P": 19, "Ta": 19, "Zr": 50}, "structure": {"method": "A learned potential's quench, relaxed in r²SCAN by VASP.", "cubic_cell_side_angstrom": 12.285, "positions_angstrom": {"Cu": [[9.31, 10.72, 4.05], [7.94, 1.01, 4.09], [11.39, 10.51, 8.64], [6.4, 6.97, 4.34], [4.21, 7.0, 3.1], [1.05, 7.54, 9.62], [6.69, 0.75, 1.61], [7.8, 5.54, 3.01], [7.25, 3.81, 4.71], [4.59, 1.19, 7.23]], "P": [[10.88, 7.89, 9.79], [4.29, 5.29, 8.16], [7.54, 9.22, 4.84], [1.91, 0.11, 7.59], [9.75, 4.76, 7.03], [6.56, 2.37, 7.3], [9.76, 2.81, 1.09], [10.24, 0.8, 4.39], [4.84, 11.66, 1.05], [4.49, 6.84, 11.69], [1.55, 0.82, 2.54], [9.06, 11.74, 7.47], [4.4, 11.71, 5.17], [0.76, 4.63, 11.73], [6.24, 9.89, 9.12], [1.42, 3.65, 5.91], [6.83, 3.41, 11.25], [0.36, 6.67, 2.79], [2.8, 8.52, 6.85]], "Ta": [[4.07, 3.77, 6.06], [9.95, 11.51, 11.52], [12.08, 11.49, 3.43], [10.43, 9.86, 1.45], [3.54, 0.46, 9.63], [11.17, 3.06, 11.16], [5.14, 4.65, 3.47], [9.26, 8.15, 11.77], [4.68, 10.65, 10.9], [8.98, 6.78, 8.5], [6.27, 6.41, 1.14], [3.19, 11.26, 3.02], [5.35, 1.23, 11.69], [8.48, 1.57, 11.61], [1.61, 3.06, 1.44], [4.81, 4.27, 0.15], [6.54, 8.34, 11.12], [9.44, 9.35, 6.58], [4.3, 6.45, 5.82]], "Zr": [[2.42, 1.24, 5.16], [11.27, 8.74, 4.23], [4.63, 9.04, 1.38], [9.28, 0.3, 1.97], [4.26, 7.86, 8.96], [6.86, 0.31, 9.21], [12.06, 9.88, 11.2], [8.86, 5.05, 12.12], [11.57, 5.31, 9.28], [11.92, 8.15, 7.28], [4.06, 1.92, 2.01], [4.74, 9.15, 4.83], [1.13, 9.15, 1.92], [6.79, 8.15, 7.21], [5.61, 1.74, 4.67], [1.83, 5.95, 7.24], [2.25, 4.73, 3.78], [7.07, 3.21, 1.78], [7.78, 8.59, 2.25], [2.36, 11.87, 0.09], [11.59, 12.12, 6.5], [11.78, 0.91, 0.67], [2.5, 2.53, 11.27], [8.88, 9.79, 9.33], [6.89, 11.38, 6.22], [10.12, 0.95, 9.26], [12.03, 7.04, 12.19], [8.88, 6.72, 5.31], [10.01, 6.79, 2.24], [11.68, 2.92, 7.45], [9.59, 3.52, 3.69], [5.03, 3.07, 9.33], [4.3, 10.73, 7.63], [12.26, 2.39, 4.05], [6.32, 11.16, 3.25], [0.5, 0.48, 9.9], [6.76, 5.04, 7.01], [8.58, 3.54, 9.15], [1.98, 7.74, 4.51], [7.39, 10.81, 0.04], [1.75, 10.55, 5.53], [1.94, 10.13, 8.98], [8.98, 1.94, 6.45], [2.52, 6.14, 1.11], [2.76, 5.45, 10.31], [6.37, 5.78, 10.05], [2.53, 8.7, 11.6], [11.72, 4.43, 1.75], [11.7, 5.48, 5.16], [2.26, 2.77, 8.24]]}}, "density": {"method": "The volume that VASP's r²SCAN gave after the learned potential's quench.", "known_error": "Against 31 measured amorphous metals it was 3% high on average, and its root-mean-square error in a change was 9%.", "g_per_cm3": 8.26}, "resistivity": {"method": "Calculated by the Kubo–Greenwood formula, in r²SCAN without spin, by our plane-wave PAW DFT code, at 500 eV on a shifted 3×3×3 mesh. The formula's delta function is broadened to a half-width of 0.1 eV at 1/e of its height. The conductivity is averaged over the axes. The structure is VASP's relaxed one, with no thermal motion, so the temperature enters only by the Fermi function. Spin–orbit coupling, localisation beyond the cell, and a real sample's impurities, voids and surfaces are left out.", "known_error": "It narrowly missed our bar on 93 measured amorphous metals with under 40% of Mn, Fe and Co. It was about 10% low on average, and the root-mean-square error of the logarithm was 26% (32% among films), against 53% for one constant. By a split made afterwards, the 71 that are based on transition metals give 21% against 28%, with 83% of clearly different pairs in the right order, where our bar is 85%. All ten that measure over 300 µΩ cm came out at 0.4 to 0.7 of that. Only one of the 93 held nitrogen, and none was a boride or phosphide of an early transition metal.", "at_300_k_microohm_cm": 190.0, "at_other_broadenings_microohm_cm": {"0.05 eV": 208.0, "0.2 eV": 189.0, "0.4 eV": 180.0}, "notes_on_the_results": {"cautions": ["Among the checked alloys that were calculated at 100 to 200 µΩ cm, one constant did as well as this method (22%), so a small difference from another such alloy may not be real."]}}, "density_of_states": {"method": "Our sums over the same levels, in r²SCAN without spin, by our plane-wave PAW DFT code, each broadened by exp(−x²/s²) with s = 0.15 eV, and counting both spins.", "known_error": "It wasn't checked against measurements. A measured Sommerfeld coefficient is larger than the bare one, by the electrons' coupling to vibrations and spins.", "at_the_fermi_level_per_ev_and_atom": 0.74}, "run_times": ["r²SCAN ground state and Kubo–Greenwood sums in our DFT code (98 atoms): 328 s on 16 vCPUs (AMD EPYC)."]}